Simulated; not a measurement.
{"series": "A free film of tetragonal (P4₂/nmc) HfO2 with (101) faces, 6 layers of cations thick, at its crystal's own lattice, bare, doped with 1 × (2 La for Hf and 1 O vacancy) in the cell", "what_changes": "the cell, in which a larger one dilutes the dopants", "about": "These values are gathered from the members' own records, and the series may have further members that aren't given here. A pair of members is compared in the methods that have both. The methods disagree on it if two put it in opposite orders, each by more than any stated margin, and it's otherwise too close to tell if one is within that margin. Signs are counted likewise. A percentage is null where the mean size is within the margin. Agreement between methods doesn't show that they're right.", "quantities": [{"quantity": "the segregation energy from the second to the top layer, in eV for each atom of the first-named dopant", "methods_and_checks": ["Single points, in VASP unless another code is named, on r²SCAN+rVV10 structures that the learned potential PET-MAD searched, at 0 K with static nuclei. One-shot HSE06 is HSE06's energy and levels on r²SCAN+rVV10's orbitals, without self-consistency. Each member is in the lowest form that was found to keep its phase and its dopants' depth, and their sites in those needn't be alike. r²SCAN+rVV10's segregation energies, against 4 estimated from annealed surfaces (Y in ZrO2 and Al2O3, Ca in MgO and Mg in Al2O3): 143% off on average (our mark is 50%), and 3 are too large in size; 4 of 4 have the right sign. This missed our marks. Their trends across dopants, and the solution energies, are unchecked. A search with twice the effort, from another seed, found a lower form, by over 0.05 eV a cell, in 3 of 35 of the dopants' depths that keep their phase. The largest gain was 1.05 eV a cell, or 70% of their mean solution energy."], "members": [{"member": "1×1", "note": "The film leaves its phase with the dopants in the middle, so no value here counts from that. The undoped film may have such a lower form too, whether or not its own record has found one, so this doesn't show that the dopants cause it.", "r²SCAN+rVV10": -0.818, "r²SCAN": -0.782, "PBEsol": -0.676, "LDA": -0.743, "one-shot HSE06": -0.755}, {"member": "1×2", "note": "Its record lists doubts.", "r²SCAN+rVV10": -1.263, "r²SCAN": -1.253, "PBEsol": -1.058, "LDA": -1.053, "one-shot HSE06": -1.194}], "agreement": {"margin": 0.03, "all methods": {"on_each_member's_sign": {"agree": 2, "disagree": 0}, "on_each_pair's_order": {"agree": 1, "disagree": 0}}, "r²SCAN against r²SCAN+rVV10": {"on_each_member's_sign": {"agree": 2, "disagree": 0}, "on_each_pair's_order": {"agree": 1, "disagree": 0}, "mean_difference": 0.023, "mean_absolute_difference_as_percent_of_the_mean_size": 2.2, "mean_absolute_difference_in_changes_between_members_as_percent_of_their_mean_size": 5.8}, "PBEsol against r²SCAN+rVV10": {"on_each_member's_sign": {"agree": 2, "disagree": 0}, "on_each_pair's_order": {"agree": 1, "disagree": 0}, "mean_difference": 0.173, "mean_absolute_difference_as_percent_of_the_mean_size": 16.7, "mean_absolute_difference_in_changes_between_members_as_percent_of_their_mean_size": 14.2}, "LDA against r²SCAN+rVV10": {"on_each_member's_sign": {"agree": 2, "disagree": 0}, "on_each_pair's_order": {"agree": 1, "disagree": 0}, "mean_difference": 0.142, "mean_absolute_difference_as_percent_of_the_mean_size": 13.7, "mean_absolute_difference_in_changes_between_members_as_percent_of_their_mean_size": 30.3}, "one-shot HSE06 against r²SCAN+rVV10": {"on_each_member's_sign": {"agree": 2, "disagree": 0}, "on_each_pair's_order": {"agree": 1, "disagree": 0}, "mean_difference": 0.066, "mean_absolute_difference_as_percent_of_the_mean_size": 6.3, "mean_absolute_difference_in_changes_between_members_as_percent_of_their_mean_size": 1.3}}}, {"quantity": "the solution energy in the top layer, against the dopants' and the host's own compounds, in eV for each atom of the first-named dopant", "methods_and_checks": ["Single points, in VASP unless another code is named, on r²SCAN+rVV10 structures that the learned potential PET-MAD searched, at 0 K with static nuclei. One-shot HSE06 is HSE06's energy and levels on r²SCAN+rVV10's orbitals, without self-consistency. Each member is in the lowest form that was found to keep its phase and its dopants' depth, and their sites in those needn't be alike. r²SCAN+rVV10's segregation energies, against 4 estimated from annealed surfaces (Y in ZrO2 and Al2O3, Ca in MgO and Mg in Al2O3): 143% off on average (our mark is 50%), and 3 are too large in size; 4 of 4 have the right sign. This missed our marks. Their trends across dopants, and the solution energies, are unchecked. A search with twice the effort, from another seed, found a lower form, by over 0.05 eV a cell, in 3 of 35 of the dopants' depths that keep their phase. The largest gain was 1.05 eV a cell, or 70% of their mean solution energy."], "members": [{"member": "1×1", "note": "The film leaves its phase with the dopants in the middle, so no value here counts from that. The undoped film may have such a lower form too, whether or not its own record has found one, so this doesn't show that the dopants cause it.", "r²SCAN+rVV10": -1.115, "r²SCAN": -1.124, "PBEsol": -1.099, "LDA": -1.198, "one-shot HSE06": -1.199}, {"member": "1×2", "note": "Its record lists doubts.", "r²SCAN+rVV10": -1.696, "r²SCAN": -1.767, "PBEsol": -1.629, "LDA": -1.557, "one-shot HSE06": -1.806}], "agreement": {"margin": 0.03, "all methods": {"on_each_member's_sign": {"agree": 2, "disagree": 0}, "on_each_pair's_order": {"agree": 1, "disagree": 0}}, "r²SCAN against r²SCAN+rVV10": {"on_each_member's_sign": {"agree": 2, "disagree": 0}, "on_each_pair's_order": {"agree": 1, "disagree": 0}, "mean_difference": -0.04, "mean_absolute_difference_as_percent_of_the_mean_size": 2.8, "mean_absolute_difference_in_changes_between_members_as_percent_of_their_mean_size": 10.7}, "PBEsol against r²SCAN+rVV10": {"on_each_member's_sign": {"agree": 2, "disagree": 0}, "on_each_pair's_order": {"agree": 1, "disagree": 0}, "mean_difference": 0.0415, "mean_absolute_difference_as_percent_of_the_mean_size": 3.0, "mean_absolute_difference_in_changes_between_members_as_percent_of_their_mean_size": 8.8}, "LDA against r²SCAN+rVV10": {"on_each_member's_sign": {"agree": 2, "disagree": 0}, "on_each_pair's_order": {"agree": 1, "disagree": 0}, "mean_difference": 0.028, "mean_absolute_difference_as_percent_of_the_mean_size": 7.9, "mean_absolute_difference_in_changes_between_members_as_percent_of_their_mean_size": 38.2}, "one-shot HSE06 against r²SCAN+rVV10": {"on_each_member's_sign": {"agree": 2, "disagree": 0}, "on_each_pair's_order": {"agree": 1, "disagree": 0}, "mean_difference": -0.097, "mean_absolute_difference_as_percent_of_the_mean_size": 6.9, "mean_absolute_difference_in_changes_between_members_as_percent_of_their_mean_size": 4.5}}}, {"quantity": "the change in the top's vacuum level over the bottom's, with the dopants in the top layer, in eV", "methods_and_checks": ["Single points, in VASP unless another code is named, on r²SCAN+rVV10 structures that the learned potential PET-MAD searched, at 0 K with static nuclei. One-shot HSE06 is HSE06's energy and levels on r²SCAN+rVV10's orbitals, without self-consistency. Each member is in the lowest form that was found to keep its phase and its dopants' depth, and their sites in those needn't be alike. It hasn't been checked against measurements. A search with twice the effort, from another seed, found a lower form, by over 0.05 eV a cell, in 3 of 35 of the dopants' depths that keep their phase. The largest gain was 1.05 eV a cell, or 70% of their mean solution energy. A doped film often has several nearly tied forms, and which is lowest can change the vacuum's step by 1 eV, or as much as its whole size."], "members": [{"member": "1×1", "note": "The film leaves its phase with the dopants in the middle, so no value here counts from that. The undoped film may have such a lower form too, whether or not its own record has found one, so this doesn't show that the dopants cause it.", "r²SCAN+rVV10": -0.52, "r²SCAN": -0.52, "PBEsol": -0.52, "LDA": -0.54}, {"member": "1×2", "note": "Its record lists doubts.", "r²SCAN+rVV10": -0.62, "r²SCAN": -0.62, "PBEsol": -0.59, "LDA": -0.6}], "agreement": {"margin": 0.05, "all methods": {"on_each_member's_sign": {"agree": 2, "disagree": 0}, "on_each_pair's_order": {"agree": 1, "disagree": 0}}, "r²SCAN against r²SCAN+rVV10": {"on_each_member's_sign": {"agree": 2, "disagree": 0}, "on_each_pair's_order": {"agree": 1, "disagree": 0}, "mean_difference": 0.0, "mean_absolute_difference_as_percent_of_the_mean_size": 0.0, "mean_absolute_difference_in_changes_between_members_as_percent_of_their_mean_size": 0.0}, "PBEsol against r²SCAN+rVV10": {"on_each_member's_sign": {"agree": 2, "disagree": 0}, "on_each_pair's_order": {"agree": 1, "disagree": 0}, "mean_difference": 0.015, "mean_absolute_difference_as_percent_of_the_mean_size": 2.6, "mean_absolute_difference_in_changes_between_members_as_percent_of_their_mean_size": 30.0}, "LDA against r²SCAN+rVV10": {"on_each_member's_sign": {"agree": 2, "disagree": 0}, "on_each_pair's_order": {"agree": 1, "disagree": 0}, "mean_difference": 0.0, "mean_absolute_difference_as_percent_of_the_mean_size": 3.5, "mean_absolute_difference_in_changes_between_members_as_percent_of_their_mean_size": 40.0}}}]}